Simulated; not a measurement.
{"formula": "Sr2CaYS4", "space_group": "P2/m", "property": "relaxed structure and formation energy", "method": {"name": "r²SCAN", "program": "dft", "known_error": "On compounds other than oxides and halides in our tests, it missed measured formation enthalpies by 0.06 eV per atom and volumes by 1.6% on average. Its competing phases and elements may have used any of our builds. Put on one zero, their energies agreed within 0.13 meV per atom in nine of ten, but about one magnetic run in fifty ended in another state."}, "notes": ["A learned potential took the relaxation's first steps, and DFT finished it. No distortion of lower symmetry was looked for, except any that an order of spins or orbitals brings, so the crystal may be unstable against one.", "The hull is built from a list of measured and predicted phases of these elements, in the same method. Most of those were relaxed by a learned potential and then loosely by DFT, which in a few left the potential's cell as it was.", "In our tests the cohesive energies of 22 transition metals missed by 0.4 eV per atom on average, and a compound carries its elements' errors in proportion.", "The states at the Fermi level are averaged over about 0.1 eV.", "A label such as Sr1 counts that element's sites, in the structure's order.", "Our list of phases has no other structure of this formula, so none was compared."], "structure": {"cell": {"a": 7.087, "b": 4.08, "c": 7.145, "beta": 109.2}, "sites": [["Sr", "1a", 0, 0, 0], ["Sr", "1e", 0.5, 0.5, 0], ["Ca", "1f", 0, 0.5, 0.5], ["Y", "1g", 0.5, 0, 0.5], ["S", "2m", 0.2491, 0, 0.7321], ["S", "2n", 0.2606, 0.5, 0.2697]], "relaxed_in": "r²SCAN", "before_relaxation": {"source": "a calculated one from the Alexandria database", "space_group": "P2/m", "cell": {"a": 7.109, "b": 4.095, "c": 7.163, "beta": 109.23}, "sites": [["Sr", "1a", 0, 0, 0], ["Sr", "1e", 0.5, 0.5, 0], ["Ca", "1f", 0, 0.5, 0.5], ["Y", "1g", 0.5, 0, 0.5], ["S", "2m", 0.2492, 0, 0.7321], ["S", "2n", 0.2607, 0.5, 0.2698]]}}, "values": {"formation_energy_eV_per_atom": -2.386, "energy_above_hull_meV_per_atom": 28, "cohesive_energy_eV_per_atom": 5.09, "band_gap_eV": 0.0, "states_at_fermi_level_per_eV_per_atom": 0.23, "unenhanced_sommerfeld_coefficient_mJ_per_K2_per_mol_of_atoms": 0.54, "density_g_per_cm3": 3.68, "volume_Å3_per_atom": 24.39, "magnetic_order": "none", "dimensions_of_bonding": 3, "is_polar": false, "nearest_neighbours_Å": {"Y–S": 2.8, "Ca–S": 2.85, "Sr–S": 2.96}, "neighbours": {"Sr1": "6 S (4 at 2.99 and 2 at 3.00 Å) [SrS₆ octahedron, angles 86 to 94°]", "Sr2": "6 S at 2.96 Å [SrS₆ octahedron, angles 86 to 94°]", "Ca": "6 S at 2.85 Å [CaS₆ octahedron, angles 87 to 93°]", "Y": "6 S (2 at 2.80 and 4 at 2.81 Å) [YS₆ octahedron]", "S1": "1 Y at 2.80 Å, 2 Ca at 2.85 Å and 3 Sr (2 at 2.96 and 1 at 3.00 Å)", "S2": "2 Y at 2.81 Å, 1 Ca at 2.85 Å and 3 Sr (1 at 2.96 and 2 at 2.99 Å)"}, "lowest_mixture_of_other_formulas": [{"formula": "SrS", "space_group": "Fm-3m", "share_of_atoms": 0.5, "formation_energy_eV_per_atom": -2.464, "structure_is_from": "the Materials Project"}, {"formula": "CaY2S3", "space_group": "P-3m1", "share_of_atoms": 0.375, "formation_energy_eV_per_atom": -2.333, "structure_is_by_analogy": true}, {"formula": "CaS", "space_group": "Fm-3m", "share_of_atoms": 0.125, "formation_energy_eV_per_atom": -2.461, "structure_is_from": "the Materials Project"}], "energy_above_that_mixture_meV_per_atom": 28}, "notes_on_the_results": {"notes": ["Through its 6 S, Sr1 shares edges with 6 Sr, 4 Ca and 2 Y, and corners with 6 Y. Through its 6 S, Sr2 shares edges with 6 Sr, 2 Ca and 4 Y, and corners with 6 Ca. Through its 6 S, Ca shares edges with 6 Sr, 2 Ca and 4 Y, and corners with 6 Sr. Through its 6 S, Y shares edges with 6 Sr, 4 Ca and 2 Y, and corners with 6 Sr.", "The formation energy is relative to fcc Sr (ferromagnetic in r²SCAN, unlike the real metal; the moments lower that metal by about 8 meV per Sr atom), fcc Ca, hcp Y (ferromagnetic in r²SCAN, unlike the real metal; the moments lower that metal by about 40 meV per Y atom) and orthorhombic S₈.", "No lower state came from starting with parallel or opposed spins."]}, "run_times": {"relaxation_and_ground_state": ["The learned potential PET-MAD, first guess at the structure, which DFT may not use (8 atoms): 10 s on 4 vCPUs (Intel Xeon).", "r²SCAN single point, 9 runs (8 atoms): from 9 s (180 k-points, light settings) to 34 s (168 k-points, spin-polarised, light settings) on 4 vCPUs (Intel Xeon), summing to 2.9 min.", "r²SCAN single point, 5 runs: from 9 s (8 atoms, 432 k-points) to 11 s (16 atoms, 100 k-points, spin-polarised, light settings) on 16 vCPUs (AMD EPYC), summing to 48 s.", "r²SCAN relaxation (8 atoms, 224 k-points, 5 steps): 13 s on 16 vCPUs (AMD EPYC).", "r²SCAN single point with band energies (8 atoms, 240 k-points, bands at 324 k-points): 9 s on 16 vCPUs (AMD EPYC).", "Together these used 31 vCPU-minutes."]}}